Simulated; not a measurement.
{"formula": "K2B4O5(OH)4·H2O", "space_group": "P-1", "property": "effective masses", "method": {"name": "r²SCAN without spin–orbit coupling or phonons, as the bare bands' conductivity masses, averaged over each edge's carriers at 300 K", "program": "The DFT code and BoltzTraP2 26.3.1", "known_error": "We have no test on bands as narrow as its holes', whose masses depend strongly on the functional, and whose real carriers often hop as small polarons, while in our tests the electrons' masses of 12 semiconductors were 8% off HSE06's."}, "notes": ["A carrier's mass is the harmonic mean over directions.", "The distance to the next band is the least at one k-point, among the states within 0.1 eV of the edge.", "A density-of-states mass gives the effective density of states at 300 K, and can lie under the conductivity mass where a band isn't parabolic.", "Values are capped at 50 mₑ. A heavier mass is only rough, and the interpolation's noise can make it far too light.", "Coordinates of k are in the reciprocal axes of the conventional cell.", "The remaining notes are on the crystal's structure and ground state.", "The gap in r²SCAN is typically 20 to 30% too narrow, by our tests."], "structure": {"cell": {"a": 7.136, "b": 7.817, "c": 8.952, "alpha": 68.41, "beta": 87.21, "gamma": 74.48}, "sites": [["K", "2i", 0.0923, 0.1206, 0.2012], ["K", "2i", 0.2058, 0.5947, 0.1979], ["H", "2i", 0.0989, 0.7661, 0.505], ["H", "2i", 0.3502, 0.6601, 0.8337], ["H", "2i", 0.3676, 0.9196, 0.0624], ["H", "2i", 0.3662, 0.6426, 0.5208], ["H", "2i", 0.4415, 0.2219, 0.3579], ["H", "2i", 0.4933, 0.1082, 0.2395], ["B", "2i", 0.1528, 0.2332, 0.5693], ["B", "2i", 0.2616, 0.1152, 0.8528], ["B", "2i", 0.2917, 0.4335, 0.8254], ["B", "2i", 0.4625, 0.2655, 0.6496], ["O", "2i", 0.0202, 0.2624, 0.4482], ["O", "2i", 0.1171, 0.1437, 0.7257], ["O", "2i", 0.2047, 0.2902, 0.8969], ["O", "2i", 0.2561, 0.9469, 0.9896], ["O", "2i", 0.2586, 0.582, 0.8804], ["O", "2i", 0.3137, 0.2974, 0.5229], ["O", "2i", 0.3475, 0.7518, 0.4183], ["O", "2i", 0.4123, 0.4344, 0.7007], ["O", "2i", 0.4577, 0.0978, 0.7891], ["O", "2i", 0.4556, 0.2373, 0.2453]], "relaxed_in": "r²SCAN", "starting_structure": "a measured one from the Crystallography Open Database"}, "values": {"electron_mass_mₑ": 0.62, "electron_masses_by_direction_mₑ": {"at 22° from [1−10]": 0.56, "at 23° from a": 0.62, "at 19° from the normal to the ab plane": 0.69}, "electron_density_of_states_mass_mₑ": 0.61, "effective_density_of_conduction_states_at_300_K_per_cm3": 1.2e+19, "conduction_bottom_at": "Γ", "distance_to_the_next_conduction_band_eV": 1.7, "hole_mass_mₑ": 36, "hole_masses_by_direction_mₑ": {"at 7° from [011]": 24, "at 20° from a": 36, "at 23° from [01−1]": "over 50"}, "hole_density_of_states_mass_mₑ": 16, "effective_density_of_valence_states_at_300_K_per_cm3": 1.5e+21, "valence_top_at": "zone-boundary point k = (0.5, 0, 0)", "distance_to_the_next_valence_band_eV": 0.0}, "ground_state": {"method": "r²SCAN", "program": "dft", "energy_above_hull_meV_per_atom": 0, "magnetic_order": "none"}, "notes_on_the_results": {"notes": ["Holes, whose edge lies at the zone-boundary point k = (0.5, 0, 0): 23.9 mₑ at 7° from [011], 36.2 at 20° from a and 77 at 23° from [01−1], with a harmonic mean of 36.4. Their density-of-states mass, with all bands and valleys, is 15.6 mₑ. At the edge's own wavevector, the next band lies 0.07 eV lower. Among the states within 0.1 eV of the edge, that vertical distance falls to zero."]}, "run_times": {"this_property": ["r²SCAN single point with band energies, 5 runs (44 atoms, 24 k-points): from 16 s (bands at 61 k-points) to 42 s (bands at 320 k-points) on 16 vCPUs (AMD EPYC), summing to 2.6 min.", "BoltzTraP2, band interpolation and Boltzmann transport (44 atoms, 8 bands, 516 irreducible k-points): 4 s on 4 vCPUs (Intel Xeon).", "Together these used 42 vCPU-minutes."]}}